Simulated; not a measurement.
{"formula": "TaNb4W4", "space_group": "I4/mmm", "property": "relaxed structure and formation energy", "method": {"name": "r²SCAN", "program": "dft", "known_error": "On alloys and other crystals with few anions or none in our tests, it missed measured formation enthalpies by 0.05 eV per atom and volumes by 1.5% on average. Its competing phases and elements may have used one too. Put on one zero, their energies agreed within 0.13 meV per atom in nine of ten, but about one magnetic run in fifty ended in another state."}, "notes": ["A learned potential took the relaxation's first steps, and DFT finished it. No distortion of lower symmetry was looked for, except any that an order of spins or orbitals brings, so the crystal may be unstable against one.", "The values with spin–orbit coupling rest on a further run, with no atom moved. All the others leave it out.", "The hull is built from a list of measured and predicted phases of these elements, in the same method. Most of those were relaxed by a learned potential and then loosely by DFT, which in a few left the potential's cell as it was.", "In our tests the cohesive energies of 22 transition metals missed by 0.4 eV per atom on average, and a compound carries its elements' errors in proportion.", "The states at the Fermi level are averaged over about 0.1 eV.", "The formation energy is relative to bcc Ta, bcc Nb and bcc W.", "Our list of phases has no other structure of this formula, so none was compared."], "values": {"formation_energy_eV_per_atom": -0.057, "energy_above_hull_meV_per_atom": 9, "cohesive_energy_eV_per_atom": 7.34, "band_gap_eV": 0.0, "states_at_fermi_level_per_eV_per_atom": 0.71, "unenhanced_sommerfeld_coefficient_mJ_per_K2_per_mol_of_atoms": 1.67, "density_g_per_cm3": 14.03, "volume_Å3_per_atom": 16.94, "magnetic_order": "none", "formation_energy_with_spin_orbit_eV_per_atom": -0.048, "band_gap_with_spin_orbit_eV": 0.0, "states_at_fermi_level_with_spin_orbit_per_eV_per_atom": 0.68, "dimensions_of_bonding": 3, "is_polar": false, "nearest_neighbours_Å": {"W–W": 2.76, "Nb–W": 2.77, "Ta–W": 2.83}, "neighbours": {"Ta": "8 W at 2.83 Å, 4 Nb at 3.19 Å and 2 Ta at 3.22 Å", "Nb": "6 W (4 at 2.77 and 2 at 3.23 Å), 7 Nb (4 at 2.87, 2 at 3.22 and 1 at 3.36 Å) and 1 Ta at 3.19 Å", "W": "6 W (2 at 2.76, 2 at 3.22 and 2 at 3.29 Å), 6 Nb (4 at 2.77 and 2 at 3.23 Å) and 2 Ta at 2.83 Å"}, "lowest_mixture_of_other_formulas": [{"formula": "NbW", "space_group": "Fd-3m", "share_of_atoms": 0.444, "formation_energy_eV_per_atom": -0.058, "structure_is_from": "OQMD"}, {"formula": "TaW2", "space_group": "I4/mmm", "share_of_atoms": 0.333, "formation_energy_eV_per_atom": -0.119, "structure_is_from": "OQMD"}, {"formula": "Nb", "share_of_atoms": 0.222}], "energy_above_that_mixture_meV_per_atom": 9}, "structure": {"cell": {"a": 9.736, "c": 3.216}, "sites": [["Ta", "2a", 0, 0, 0], ["Nb", "8i", 0.3274, 0, 0], ["W", "8h", 0.3313, 0.3313, 0]], "relaxed_in": "r²SCAN", "before_relaxation": {"source": "a calculated one from the Alexandria database", "space_group": "I4/mmm", "cell": {"a": 9.773, "c": 3.237}, "sites": [["Ta", "2a", 0, 0, 0], ["Nb", "8i", 0.3282, 0, 0], ["W", "8h", 0.3316, 0.3316, 0]]}}, "notes_on_the_results": {"notes": ["The relaxed crystal is itself among the listed phases, one from Alexandria.", "No lower state came from starting with parallel or opposed spins."]}, "run_times": {"relaxation_and_ground_state": ["The learned potential PET-MAD, first guess at the structure, which DFT may not use (9 atoms): 12 s on 4 vCPUs (AMD EPYC).", "r²SCAN single point, 9 runs (9 atoms): from 10 s (320 k-points, light settings) to 37 s (375 k-points, spin-polarised, light settings) on 4 vCPUs (AMD EPYC), summing to 2.7 min.", "r²SCAN single point, 3 runs (18 atoms, 160 k-points, spin-polarised, light settings): 14 to 34 s each on 16 vCPUs (AMD EPYC), summing to 68 s.", "r²SCAN relaxation (9 atoms, 375 k-points, 6 steps): 21 s on 16 vCPUs (Intel Xeon).", "r²SCAN single point with band energies (9 atoms, 375 k-points, bands at 150 k-points): 12 s on 16 vCPUs (AMD EPYC).", "r²SCAN single point with density of states (9 atoms, 135 k-points, 1,080-point k-mesh for the density of states): 18 s on 4 vCPUs (AMD EPYC).", "r²SCAN+SOC single point with density of states (9 atoms, 135 k-points, 1,080-point k-mesh for the density of states): 30 s on 16 vCPUs (AMD EPYC).", "Together these used 48 vCPU-minutes."]}}